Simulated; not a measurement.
{"formula": "Mg2HgTe3", "space_group": "Cc", "property": "point defect", "of": {"defect": "Hg vacancy"}, "method": {"name": "r²SCAN+rVV10 supercell at one k-point, searched from several starting structures in PBEsol, corrected for its size, and set against HSE06's band edges", "program": "VASP 6.6.1, with our DFT code for the band edges and the permittivity, and pydefect 0.10.1 for the correction", "known_error": "This sort of defect wasn't checked systematically, but donors' levels deeper than 0.1 eV were 0.4 eV from measured ones on average, and anion vacancies' 0.6 eV, and localised holes were up to 0.8 eV too deep; formation energies were 0.5 eV off for Schottky and Frenkel pairs, nearly all in halides, and a like calculation of neutral oxygen vacancies was 0.8 eV off."}, "notes": ["Charges from +4 to −2 were calculated, in a supercell of 48 atoms whose images lie 12.1 Å apart. There, at one mean-value k-point, away from Γ, VASP relaxed 49 defect structures with PBEsol, and then, with r²SCAN+rVV10, the best at each charge that the defect held. A relaxation stops, often at its first step in the second functional, once it is predicted to gain under 4 meV more in the first or 8 meV in the second, and that gain is counted. One that runs out of steps may have up to 50 meV left. The size correction (after Kumagai and Oba) uses a static permittivity of 10.3 to 11.1 by axis.", "At a charge of 0 or above, the vacancy's holes can bond the anions around it in many ways. So further starting structures brought those anions together, or moved one towards the empty site. The most promising new structures, if any, were also relaxed in r²SCAN+rVV10, and count where it finds them clearly lower. A still lower one isn't ruled out.", "The remaining notes are on the crystal's structure and ground state.", "The gap in r²SCAN+rVV10 is typically 20 to 30% too narrow, by our tests.", "With spin–orbit coupling a gap in r²SCAN+rVV10 is usually too narrow, so it needn't be nearer the real one than the gap without."], "caution": "Some of these results are doubtful; see the notes after them.", "structure": {"cell": {"a": 7.917, "b": 13.709, "c": 7.936, "beta": 109.59}, "sites": [["Mg", "4a", 0, 0.0827, 0], ["Mg", "4a", 0.0044, 0.2496, 0.5006], ["Hg", "4a", 0.0025, 0.4159, 0.9991], ["Te", "4a", 0.3739, 0.0854, 0.1207], ["Te", "4a", 0.3771, 0.253, 0.6286], ["Te", "4a", 0.3832, 0.4161, 0.128]], "relaxed_in": "r²SCAN+rVV10", "starting_structure": "a calculated one from the Alexandria database"}, "values": {"host_band_gap_eV": 2.08, "stable_charges": [2, -1, -2], "further_charges_may_be_stable": true, "transition_levels": [{"charges": "+2/-1", "above_valence_band_eV": null, "below_conduction_band_eV": null}, {"charges": "-1/-2", "above_valence_band_eV": 1.01, "below_conduction_band_eV": 1.07, "kind": "hole localised at the defect"}], "formation_energy_with_fermi_level_at_valence_band_top_eV": {"+2": 1.37, "+1": 2.43, "0": 2.16, "-1": 2.5, "-2": 3.51}, "formation_energy_with_fermi_level_in_mid_gap_eV": 1.44, "growth_for_these_energies": {"favours_the_defect": "most", "chemical_potentials_from_elements_at_0_K_eV": {"Hg": -0.23}, "in_equilibrium_with": ["the phases into which the crystal would decompose, in its place", "solid HgTe from the Materials Project", "solid MgTe from the Materials Project", "solid MgTe₂ from the Materials Project"]}, "opposite_growth": {"chemical_potentials_from_elements_at_0_K_eV": {"Hg": 0.0}, "in_equilibrium_with": ["the phases into which the crystal would decompose, in its place", "elemental Hg"], "adds_to_formation_energy_eV": 0.23}, "unpaired_electrons": {"+2": 0, "-1": 1, "-2": 0}, "capture_of_a_carrier": {"charge_before": -1, "captures": "electron", "zero_phonon_line_eV": 1.07, "relaxation_energy_eV": 0.39, "mean_phonon_energy_meV": 22, "huang_rhys_factor": 17.6, "classical_barrier_to_nonradiative_capture_eV": 0.29, "emission_peak_if_radiative_eV": 0.68, "emission_width_at_300_K_eV": 0.35}}, "ground_state": {"method": "r²SCAN+rVV10", "program": "our DFT code", "energy_above_hull_meV_per_atom": 12, "magnetic_order": "none"}, "notes_on_the_results": {"notes": ["Aligned by the mean electrostatic potential, HSE06's valence-band top lies 0.25 eV below r²SCAN+rVV10's, and its conduction-band bottom 0.12 eV above r²SCAN+rVV10's, whose gap is 1.71 eV with the supercell's settings. These values leave out spin–orbit coupling, which narrows the ground state's gap by 0.24 eV. Unless it is said below, a deep level stays put while those edges move, so its depth changes by that edge's shift.", "The level (+2/−1) isn't settled, since if the localised hole comes out too deep, it comes out too near the valence band. The crossing (+2/−2) doesn't depend on that, and lies 0.54 eV above the valence-band top. At the level (−1/−2) the hole is localised on a single Te (one with 3 Mg neighbours). Its energy is taken from the orbital that it empties, in the distorted cell with that orbital filled, since r²SCAN would spread it out, and moves with the valence-band top from r²SCAN to HSE06.", "At a charge of −2, its 4 nearest Te (at first 2.84 Å away) move about 0.25 Å inwards. At a charge of +2, one Te atom nearby moves 3.6 Å, into the empty site, and then has 3 Te at 2.94 to 2.97 Å. At a charge of −1 the defect has the localised hole. 69% of its orbital is on one Te. The Te's 3 bonds to Mg, of 2.73 Å, lengthen by 0.10 Å. The Te moves 0.41 Å relative to those neighbours.", "At a charge of 0 it or the atoms near it can rearrange, but the best such structure that was found misses being stable by 0.03 eV where it comes nearest: one Te atom nearby moves 1.1 Å towards the site, and then has 1 Te at 2.85 Å and 2 Mg at 2.88 Å, while one other Te atom moves 0.7 Å.", "These energies put the crystal 12 meV per atom above its competing phases of other formulas, which is within the functional's error, so it is taken as level with them, which narrows the chemical potentials' range or fixes them.", "At a charge of −1 the defect can capture an electron from the conduction-band bottom, which frees 1.07 eV. The atoms then move, by 6.2 amu^½ Å in mass-weighted distance, and give 0.39 eV to phonons, so the emission peaks at 0.68 eV. Of that relaxation, 0.08 eV is the correction for the cell's size, mostly for the ions' polarisation beyond it. The motion and its forces are only those within the cell. By the forces that set off that motion, the phonons' mean energy is 22 meV, and so the Huang–Rhys factor is 18. That makes the band 0.22 eV wide at half its height in the cold, and 0.35 eV at 300 K. The two states' parabolas cross 0.29 eV up, which is the classical barrier to capture without light. Any error in HSE06's gap passes into these energies. Stiff modes rule the phonons' mean energy, so the Huang–Rhys factor is a lower bound. In our tests in GaN, this method's emission peaks were 0.15 to 0.9 eV too low.", "These numbers aren't settled, and are only for information. Counted from the valence-band top, the runs put the level (+2/−1) at 0.38 eV.", "With the Fermi level less than 0.32 eV below the conduction-band bottom its energy is below zero, so it would form until it had pushed the Fermi level back.", "At a charge of +2 it has in effect become Te on Hg's site beside a vacancy of Te. No barrier to that change was calculated, so a plain vacancy may persist, with other levels. Only the nearest neighbours are listed, so longer bonds may be left out."]}, "run_times": {"this_property": ["Our DFT code, r²SCAN single point, 2 runs (12 atoms): 13 s (3×3×3 k-mesh) and 30 s (96 k-points) on 4 vCPUs (AMD EPYC).", "Our DFT code, r²SCAN single point with band energies (12 atoms, 3×3×3 k-mesh, bands at 80 k-points): 18 s on 16 vCPUs (AMD EPYC).", "Our DFT code, r²SCAN single point with band energies, 4 runs (12 atoms): from 15 s (3×3×3 k-mesh, bands at 8 k-points) to 34 s (60 k-points, bands at 4 k-points) on 4 vCPUs (AMD EPYC), summing to 85 s.", "Our DFT code, HSE06 single point with band energies (12 atoms, 3×3×3 k-mesh, bands at 3 k-points): 2.5 min on 16 vCPUs (AMD EPYC).", "Our DFT code, r²SCAN DFPT Γ-point phonons, permittivity and Born charges with their ground state (12 atoms, 36 k-points, 6×6×6 k-mesh for the density and further k-points of its own for the field's response): 3.6 min on 16 vCPUs (AMD EPYC).", "pydefect, finite-size charge corrections, 50 runs: 2 to 3 s each on 4 vCPUs (AMD EPYC), summing to 2.3 min.", "Its runs, timed or not, include those on the perfect crystal, and any on an element, but not those behind its hull of competing phases."]}}